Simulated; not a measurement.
{"material": "amorphous SiO₂/largely crystalline HfO₂ with an oxide layer of 75% Sr and 25% Pr", "family": "dipole layers between amorphous silica and largely crystalline hafnia", "design": {"dopant": "Sr", "codopant": "Pr", "share": 25}, "added_cations_1e14_per_cm2": {"Pr": 1.81, "Sr": 5.44}, "method": "Learned potentials made this structure. NEP89 quenched the two films, and PET-MAD relaxed them, and then, with every mass set to 25 u, melted the middle of the stack at 5000 K, held it at 3200 K for 4.5 ps, cooled it to 1400 K in 9 ps and then to 100 K, and relaxed it. r²SCAN in our DFT code at 500 eV (PAW, Γ point, dipole correction) then relaxed it for up to 12 steps, towards 0.12 eV/Å. Atoms tagged 0 stayed where the potentials put them, and those tagged 2 moved as one body. The undoped stacks' and crystalline oxides' values were calculated beforehand in our DFT code, with the same PAW files. A threshold shift is the vacuum step of a blank, which is the same stack with a layer of HfO₂, less this stack's. The learned potential is poor for open 4f shells, so it melted La in place of Pr, and only the DFT relaxation tells the two apart. There Pr is trivalent, with its 4f electrons held in the core, so their levels are left out of the gap.", "check_against_measurements": "This method missed its check: for six elements, differences between mean shifts were 0.32 V off, where 0.25 was allowed and predicting no change gives 0.44. That supports a large change's direction, and not its size. The other quantities are unchecked. No measured shift was compared for Pr. Measured with Sr alone, in other stacks: the most negative of five caps of unknown dose (Kirsch et al., Applied Physics Letters, 2008), whose shifts were 0.25 to 0.6 V in size (Sivasubramani et al., VLSI Symposium 2007).", "limits": "There is no silicon channel, gate metal or fixed charge, and the layer was put at the interface by hand. The potentials have no explicit long-range electrostatics. PET-MAD's energies favour large dipoles more than r²SCAN's do, so it probably exaggerates differences between layers. The slab's free faces can set its gap. The melt's height is fixed by an assumed volume for each oxide, which the added thickness mostly repeats.", "note": "This is one small glass. Its step scatters from glass to glass by 0.6 to 1.2 V, depending on the layer, so only the mean of many is a prediction. A state's shares are as our DFT code divides it among the atoms, and another division would give other shares.", "caution": "Some of these results are doubtful; see the notes after them.", "zero_of_the_shifts": "The blank only adds HfO₂ to HfO₂, which should shift nothing, yet its vacuum step lies 0.26 ± 0.05 V from that of the stack with no layer, for an unknown cause. So the zero of these shifts is unsure by about that much, and those from the blank were mostly more negative than the measured ones.", "threshold_shift_of_all_cells_V": {"mean": -0.888, "standard_error": 0.077, "cells": 127, "mean_from_the_stack_with_no_layer": -0.621}, "r2SCAN": {"vacuum_step_hafnia_less_silica_eV": 0.42, "slab_gap_eV": 3.448, "highest_filled_state_shares": {"Si": 0.0, "O": 0.94, "Hf": 0.04, "Sr": 0.02, "Pr": 0.0}, "lowest_empty_state_shares": {"Si": 0.24, "O": 0.68, "Hf": 0.0, "Sr": 0.06, "Pr": 0.01}, "threshold_shift_V": -2.442, "largest_force_left_eV_per_angstrom": 0.051, "dopants": {"Pr": {"effective_coordination_number": 4.71, "oxygen_bond_angstrom": 2.408, "share_of_its_oxygens_on_Si": 0.38, "share_of_its_oxygens_on_Hf": 0.5}, "Sr": {"effective_coordination_number": 5.37, "oxygen_bond_angstrom": 2.548, "share_of_its_oxygens_on_Si": 0.52, "share_of_its_oxygens_on_Hf": 0.48}}, "Si_O_Si_bridges": 44, "oxygens_on_one_Si": 9, "O_O_bonds": 0}, "structure_from_the_learned_potentials": {"cell_angstrom": [10.5, 10.5, 29.0], "elements": "Si O Si O Si O Si Si O O O Si O Si O O O Si O O O O Si O Si O O O O Si O O O O O O Si Si Si Si Si O O O O O Si O O O O O O O O O Si O O O Si Si O O O Si O Si O O Si Si O O Hf Hf O O Hf O Hf O O O O Hf Hf O Hf O Hf O O Hf O O O O O Hf O Hf O O O O Hf O O O O Hf O O Hf O O Hf Hf O O Hf O Hf Hf O Hf O O O Hf O O O Hf O O O O O O Hf Hf O Sr O O O Pr Sr O O Sr O Pr Sr O O Sr O Sr", "tags": "01010000111111011111110110011001001011101000011110000010000101001101001012122112212112211222111221112121111122121111221112221212122122122212122211111111111111111", "positions_angstrom": [[3.743, 9.258, 7.169], [4.901, 3.942, 10.635], [0.996, 9.025, 6.328], [3.487, 1.577, 10.667], [5.669, 6.847, 7.335], [3.729, 0.395, 7.383], [1.188, 6.043, 6.008], [9.689, 3.949, 5.777], [8.691, 9.431, 12.656], [2.87, 7.441, 12.164], [9.313, 4.381, 12.201], [8.719, 1.33, 9.239], [1.327, 7.558, 10.106], [1.446, 3.917, 10.514], [6.398, 7.084, 8.76], [6.186, 8.414, 12.586], [7.653, 2.61, 17.642], [9.474, 5.77, 13.1], [0.152, 4.497, 9.776], [8.943, 0.143, 10.317], [6.98, 3.248, 12.126], [1.172, 2.502, 11.206], [3.985, 4.706, 6.13], [8.884, 1.618, 12.541], [2.52, 4.391, 16.504], [5.349, 4.508, 5.204], [6.988, 3.467, 7.038], [8.703, 2.7, 10.147], [0.493, 0.2, 12.075], [10.188, 5.199, 8.443], [9.614, 4.097, 7.404], [4.33, 10.096, 18.029], [8.946, 6.193, 8.727], [3.477, 3.138, 6.368], [1.964, 5.227, 11.36], [4.702, 2.614, 8.45], [6.09, 4.505, 11.633], [7.708, 8.149, 12.237], [3.966, 2.837, 9.859], [4.295, 1.884, 7.065], [8.557, 2.999, 11.755], [2.595, 9.152, 6.02], [4.532, 5.652, 7.38], [8.241, 4.316, 5.072], [0.747, 9.041, 7.939], [2.677, 3.792, 9.444], [1.53, 6.821, 11.588], [8.046, 7.825, 10.647], [8.187, 6.774, 13.006], [8.18, 1.117, 6.033], [0.695, 7.567, 5.661], [9.844, 1.242, 8.043], [0.072, 10.287, 5.84], [0.232, 5.026, 5.191], [1.956, 10.216, 10.235], [2.716, 5.594, 5.605], [6.854, 4.629, 5.886], [5.634, 1.477, 6.253], [7.288, 1.22, 8.444], [6.984, 5.42, 10.589], [9.772, 1.103, 6.391], [9.424, 0.197, 11.894], [5.046, 8.304, 6.833], [3.22, 8.6, 8.562], [5.377, 5.197, 12.858], [7.68, 6.594, 9.69], [6.85, 6.189, 6.396], [1.721, 8.954, 9.279], [0.929, 5.877, 7.619], [10.278, 2.436, 5.593], [1.929, 0.989, 11.515], [7.044, 1.832, 6.948], [7.099, 4.65, 19.516], [3.076, 3.095, 21.916], [6.053, 1.45, 17.797], [1.827, 6.587, 23.502], [5.93, 4.841, 23.926], [6.991, 10.143, 17.927], [3.226, 10.22, 19.703], [0.681, 4.838, 23.928], [1.828, 3.089, 23.502], [4.226, 1.343, 20.36], [8.325, 3.088, 21.916], [5.307, 1.461, 15.915], [2.866, 2.903, 15.937], [9.739, 8.337, 22.398], [7.077, 3.089, 23.502], [3.922, 8.368, 20.261], [3.362, 3.158, 19.739], [0.683, 8.338, 23.922], [4.49, 8.341, 22.398], [5.604, 10.091, 22.112], [10.419, 8.308, 16.443], [5.506, 5.022, 18.16], [3.234, 8.872, 14.922], [0.683, 1.34, 23.925], [8.324, 6.592, 21.915], [1.901, 4.678, 20.143], [9.515, 6.403, 18.294], [5.845, 8.391, 17.92], [3.124, 4.843, 23.874], [8.073, 6.539, 19.739], [0.353, 6.586, 22.112], [3.24, 4.585, 17.983], [6.933, 6.555, 18.004], [1.504, 6.908, 18.804], [8.063, 10.111, 19.783], [9.48, 8.277, 20.21], [0.355, 3.09, 22.112], [3.074, 10.088, 21.914], [1.445, 9.783, 18.901], [9.74, 4.837, 22.399], [3.212, 5.375, 15.389], [4.484, 4.95, 20.244], [0.315, 1.176, 18.376], [9.434, 10.084, 18.268], [8.374, 1.343, 23.874], [1.826, 10.088, 23.499], [0.084, 8.315, 18.383], [2.155, 1.744, 18.957], [6.405, 8.369, 16.07], [9.74, 1.34, 22.398], [5.932, 1.339, 23.927], [7.076, 6.59, 23.501], [8.292, 2.966, 19.671], [3.125, 8.339, 23.872], [3.186, 6.487, 19.762], [3.124, 1.341, 23.867], [6.939, 8.354, 19.772], [8.371, 4.84, 23.87], [4.49, 4.841, 22.399], [9.494, 4.863, 20.316], [8.375, 8.34, 23.874], [8.324, 10.091, 21.917], [0.464, 4.986, 18.844], [5.604, 3.09, 22.113], [3.075, 6.59, 21.915], [5.933, 8.342, 23.925], [9.573, 1.274, 20.241], [0.351, 10.088, 22.112], [5.944, 4.684, 16.21], [4.492, 1.339, 22.396], [7.078, 10.09, 23.503], [5.604, 6.592, 22.111], [4.017, 9.478, 12.705], [5.01, 2.992, 18.524], [7.018, 1.362, 19.844], [9.801, 5.456, 14.599], [2.83, 0.338, 15.946], [3.958, 6.233, 10.047], [0.206, 6.74, 12.498], [4.436, 6.84, 18.17], [5.091, 6.982, 14.673], [0.646, 0.87, 16.504], [4.812, 3.367, 14.757], [8.535, 9.723, 15.949], [10.058, 3.153, 18.455], [0.978, 4.821, 16.811], [1.372, 7.024, 15.09], [2.728, 0.895, 12.931], [8.566, 4.754, 16.518]]}, "structure_after_r2SCAN": {"cell_angstrom": [10.5, 10.5, 29.0], "elements": "Si O Si O Si O Si Si O O O Si O Si O O O Si O O O O Si O Si O O O O Si O O O O O O Si Si Si Si Si O O O O O Si O O O O O O O O O Si O O O Si Si O O O Si O Si O O Si Si O O Hf Hf O O Hf O Hf O O O O Hf Hf O Hf O Hf O O Hf O O O O O Hf O Hf O O O O Hf O O O O Hf O O Hf O O Hf Hf O O Hf O Hf Hf O Hf O O O Hf O O O Hf O O O O O O Hf Hf O Sr O O O Pr Sr O O Sr O Pr Sr O O Sr O Sr", "tags": "01010000111111011111110110011001001011101000011110000010000101001101001012122112212112211222111221112121111122121111221112221212122122122212122211111111111111111", "positions_angstrom": [[3.743, 9.258, 7.169], [4.864, 3.968, 10.567], [0.996, 9.025, 6.328], [3.485, 1.6, 10.69], [5.669, 6.847, 7.335], [3.729, 0.395, 7.383], [1.188, 6.043, 6.008], [9.689, 3.949, 5.777], [8.563, 9.42, 12.598], [2.69, 7.504, 12.264], [9.209, 4.347, 12.243], [8.717, 1.323, 9.229], [1.362, 7.572, 10.034], [1.457, 3.922, 10.496], [6.398, 7.084, 8.76], [6.077, 8.206, 12.226], [8.102, 2.605, 17.343], [9.479, 5.81, 12.998], [0.141, 4.532, 9.802], [8.901, 0.121, 10.287], [6.93, 3.137, 12.043], [1.144, 2.517, 11.228], [3.985, 4.706, 6.13], [8.854, 1.575, 12.532], [2.912, 4.416, 16.223], [5.349, 4.508, 5.204], [6.988, 3.467, 7.038], [8.73, 2.683, 10.142], [0.442, 0.154, 12.034], [10.188, 5.199, 8.443], [9.614, 4.097, 7.404], [4.84, 10.199, 17.774], [8.946, 6.193, 8.727], [3.477, 3.138, 6.368], [2.035, 5.237, 11.315], [4.702, 2.614, 8.45], [6.121, 4.417, 11.491], [7.674, 8.091, 12.14], [3.914, 2.852, 9.826], [4.295, 1.884, 7.065], [8.546, 2.955, 11.746], [2.595, 9.152, 6.02], [4.532, 5.652, 7.38], [8.241, 4.316, 5.072], [0.747, 9.041, 7.939], [2.589, 3.689, 9.365], [1.49, 6.802, 11.468], [8.11, 7.788, 10.589], [8.132, 6.763, 12.992], [8.18, 1.117, 6.033], [0.695, 7.567, 5.661], [9.844, 1.242, 8.043], [0.072, 10.287, 5.84], [0.232, 5.026, 5.191], [1.937, 10.246, 10.2], [2.716, 5.594, 5.605], [6.854, 4.629, 5.886], [5.634, 1.477, 6.253], [7.288, 1.22, 8.444], [7.039, 5.349, 10.497], [9.772, 1.103, 6.391], [9.377, 0.157, 11.858], [5.046, 8.304, 6.833], [3.22, 8.6, 8.562], [5.468, 5.246, 12.672], [7.692, 6.573, 9.644], [6.85, 6.189, 6.396], [1.737, 8.965, 9.26], [0.929, 5.877, 7.619], [10.278, 2.436, 5.593], [1.905, 0.994, 11.507], [7.044, 1.832, 6.948], [7.602, 4.713, 19.182], [3.574, 3.172, 21.603], [6.476, 1.483, 17.544], [2.325, 6.664, 23.189], [6.428, 4.918, 23.613], [7.485, 10.218, 17.654], [3.697, 10.291, 19.422], [1.178, 4.914, 23.616], [2.326, 3.166, 23.189], [4.695, 1.417, 20.036], [8.823, 3.165, 21.604], [5.68, 1.487, 15.673], [3.214, 2.916, 15.667], [10.237, 8.414, 22.085], [7.575, 3.166, 23.19], [4.42, 8.448, 19.934], [3.828, 3.231, 19.427], [1.181, 8.414, 23.61], [4.988, 8.418, 22.085], [6.102, 10.168, 21.8], [10.872, 8.428, 16.148], [5.967, 5.105, 17.893], [3.609, 8.896, 14.85], [1.18, 1.416, 23.612], [8.822, 6.669, 21.603], [2.387, 4.762, 19.826], [9.985, 6.507, 17.989], [6.335, 8.478, 17.658], [3.621, 4.92, 23.562], [8.567, 6.628, 19.448], [0.851, 6.662, 21.8], [3.698, 4.632, 17.655], [7.389, 6.635, 17.73], [1.978, 6.997, 18.501], [8.546, 10.182, 19.504], [9.98, 8.356, 19.906], [0.853, 3.166, 21.799], [3.572, 10.165, 21.602], [1.988, 9.883, 18.444], [10.238, 4.914, 22.086], [3.599, 5.365, 15.081], [4.964, 5.042, 19.906], [0.752, 1.298, 18.093], [9.926, 10.168, 18.009], [8.872, 1.42, 23.561], [2.324, 10.164, 23.187], [0.567, 8.41, 18.074], [2.641, 1.83, 18.574], [6.871, 8.478, 15.805], [10.238, 1.417, 22.086], [6.43, 1.416, 23.615], [7.574, 6.667, 23.188], [8.744, 3.024, 19.388], [3.622, 8.416, 23.56], [3.658, 6.577, 19.451], [3.622, 1.418, 23.555], [7.431, 8.43, 19.496], [8.869, 4.917, 23.558], [4.988, 4.918, 22.086], [9.977, 4.964, 20.015], [8.873, 8.417, 23.562], [8.822, 10.168, 21.604], [0.923, 5.091, 18.563], [6.102, 3.167, 21.801], [3.573, 6.667, 21.603], [6.431, 8.419, 23.612], [10.059, 1.359, 19.937], [0.849, 10.165, 21.8], [6.385, 4.775, 15.921], [4.99, 1.416, 22.084], [7.576, 10.167, 23.19], [6.101, 6.668, 21.798], [4.065, 9.561, 12.703], [5.49, 3.081, 18.231], [7.484, 1.428, 19.582], [10.058, 5.605, 14.43], [3.202, 0.41, 15.914], [4.439, 6.639, 10.786], [0.034, 6.723, 12.126], [4.89, 6.922, 17.82], [5.452, 6.999, 14.678], [0.956, 0.99, 16.216], [5.176, 3.43, 14.567], [9.056, 9.924, 15.701], [10.493, 3.257, 18.164], [1.391, 4.894, 16.521], [1.746, 7.06, 14.843], [2.678, 0.851, 12.915], [8.977, 4.773, 16.341]]}, "notes_on_the_results": {"known_limit": "Where our DFT code holds a lanthanide's 4f shell in the core, it uses pslibrary's PAW files with an added f projector. That projector was set by agreement with VASP, so a repeat in VASP isn't wholly independent. "}, "run_times": ["melt and quench of 2 cells with the learned potential PET-MAD, 64 runs (161 atoms): 2,069 to 5,123 s each on 4 vCPUs (AMD EPYC, Intel Xeon).", "r²SCAN relaxation in our DFT code, 127 runs (161 atoms): 134 to 1,292 s each on 16 vCPUs (AMD EPYC, Intel Xeon).", "HSE06 single point in our DFT code, 4 runs (161 atoms): 418 to 782 s each on 16 vCPUs (AMD EPYC, Intel Xeon)."]}